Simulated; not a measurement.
{"formula": "SrCa2PbS4", "space_group": "Imma", "property": "spin–orbit splittings at the band edges", "method": {"name": "r²SCAN with spin–orbit coupling", "program": "dft", "known_error": "In our tests on 11 semiconductors with no atom heavier than tellurium, r²SCAN's split-off energies were typically 5% under the measured ones (in Carrier and Wei, arXiv:cond-mat/0403409), while its gaps are usually too narrow, and its spin splittings have had only one test against measurement (Sakano et al., arXiv:1205.3005)."}, "notes": ["The bands, and so the gap, were made self-consistent with spin–orbit coupling, with no atom moved.", "The crystal has an inversion, which with time reversal keeps every level twofold, so no band's spins are split.", "Coordinates of k are in the reciprocal axes of the conventional cell.", "The remaining notes are on the crystal's structure and ground state.", "The gap in r²SCAN+rVV10 is typically 20 to 30% too narrow, by our tests.", "With spin–orbit coupling a gap in r²SCAN+rVV10 is usually too narrow, so it needn't be nearer the real one than the gap without."], "structure": {"cell": {"a": 8.236, "b": 8.27, "c": 11.67}, "sites": [["Sr", "4a", 0, 0, 0], ["Ca", "4b", 0, 0, 0.5], ["Ca", "4c", 0.25, 0.25, 0.25], ["Pb", "4d", 0.25, 0.25, 0.75], ["S", "8h", 0, 0.0108, 0.2548], ["S", "8i", 0.2407, 0.25, 0.4948]], "relaxed_in": "r²SCAN+rVV10", "starting_structure": "a calculated one from the Alexandria database"}, "values": {"r²SCAN_gap_without_the_coupling_eV": 2.71, "r²SCAN_gap_with_the_coupling_eV": 2.53, "valence_top_at": "zone-boundary point k = (0, 0.5, 0.5)", "conduction_bottom_at": "zone-boundary point k = (0, 0.5, 0.5)", "valence_spin_splitting_meV": 0, "valence_spin_splitting_coefficient_α_eV_Å": 0, "conduction_spin_splitting_meV": 0, "conduction_spin_splitting_coefficient_α_eV_Å": 0}, "ground_state": {"method": "r²SCAN+rVV10", "program": "dft", "energy_above_hull_meV_per_atom": 21, "magnetic_order": "none"}, "notes_on_the_results": {"notes": ["Without the coupling, neither edge is a threefold level that lies clear of the other bands, so no split-off energy is given."]}, "run_times": {"this_property": ["r²SCAN single point, 2 runs (16 atoms): 13 s (3×3×3 k-mesh) and 33 s (5×5×5 k-mesh) on 4 vCPUs (Intel Xeon).", "r²SCAN single point with band energies, 2 runs (16 atoms, 3×3×3 k-mesh): 10 s (bands at 31 k-points) and 13 s (bands at 55 k-points) on 16 vCPUs (Intel Xeon).", "r²SCAN single point with band energies (16 atoms, 3×3×3 k-mesh, bands at 11 k-points): 19 s on 4 vCPUs (Intel Xeon).", "r²SCAN+SOC single point with band energies (16 atoms, 3×3×3 k-mesh, with a search for the band edges over many further k-points): 32 s on 16 vCPUs (Intel Xeon).", "Together these used 19 vCPU-minutes."]}}